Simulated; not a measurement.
{"formula": "C15H17N5S2", "space_group": "P-1", "property": "orbital make-up of the electronic states", "method": {"name": "r²SCAN+rVV10, with Löwdin's projections of the states", "program": "our DFT code", "known_error": "In our tests on 61 crystals, our DFT code and VASP agreed within 0.05 eV on a centre and 1 point on a share nine times in ten, but another choice of orbitals often changes a share by 10 to 60% of itself, and typically moves a centre by 0.1 eV, or by 0.3 for an early metal's d and 0.7 for a metal's p."}, "notes": ["Our DFT code projects the states on free atoms' orbitals, made orthogonal by Löwdin's method, and our own script averages over energy, so counts and shares are approximate.", "A shell's centre is the mean energy of the middle 80% of its filled states, over all its element's atoms, and its marks are the means around their 10% and 90% points. Its count includes its share of the bonds, so a formally empty shell has one too.", "Energies are from the valence-band top, and states are counted down to −12 eV. A shell may have gaps between its marks, so its centre is a mean and needn't be a level. Weight in a distant band can pull a mark far out, and the centre too.", "The shares of the highest filled and the lowest empty state are means over any states that are degenerate with them. Those within 0.3 eV can differ, since a flatter band nearby can outweigh that state.", "The rest of the states lies in shells that aren't named, such as most elements' outer s, or in no orbital, as between the atoms.", "The remaining notes are on the crystal's structure and ground state.", "In a crystal of molecules, the gap in r²SCAN+rVV10 was typically 35 to 45% narrower than by G₀W₀ in our tests."], "caution": "Some of these results are doubtful; see the notes after them.", "structure": {"cell": {"a": 7.6, "b": 8.24, "c": 13.8, "alpha": 73.65, "beta": 81.55, "gamma": 63.84}, "sites": [["C", "2i", 0.0153, 0.2291, 0.475], ["C", "2i", 0.0233, 0.279, 0.7254], ["C", "2i", 0.0399, 0.6962, 0.3766], ["C", "2i", 0.1231, 0.1343, 0.3938], ["C", "2i", 0.1788, 0.227, 0.9418], ["C", "2i", 0.2109, 0.5623, 0.4225], ["C", "2i", 0.2605, 0.3236, 0.0785], ["C", "2i", 0.3139, 0.858, 0.063], ["C", "2i", 0.3143, 1.0022, 0.0992], ["C", "2i", 0.3793, 0.7063, 0.7224], ["C", "2i", 0.3703, 0.6796, 0.1238], ["C", "2i", 0.3769, 0.4231, 0.3822], ["C", "2i", 0.3756, 0.9564, 0.1989], ["C", "2i", 0.4242, 0.639, 0.2228], ["C", "2i", 0.4279, 0.7781, 0.2597], ["H", "2i", 0.0132, 0.1559, 0.7778], ["H", "2i", 0.0302, 0.1059, 0.3537], ["H", "2i", 0.0355, 0.2219, 0.9481], ["H", "2i", 0.0649, 0.5998, 0.2442], ["H", "2i", 0.1766, 0.2568, 0.721], ["H", "2i", 0.1509, 0.3557, 0.14], ["H", "2i", 0.1632, 0.3669, 0.9024], ["H", "2i", 0.2473, 0.0051, 0.4255], ["H", "2i", 0.1805, 0.2235, 0.3375], ["H", "2i", 0.2272, 0.4488, 0.0172], ["H", "2i", 0.2769, 0.1323, 0.8959], ["H", "2i", 0.2705, 0.8847, -0.0132], ["H", "2i", 0.2871, 0.9678, 0.6125], ["H", "2i", 0.3703, 0.571, 0.0943], ["H", "2i", 0.3825, 0.0611, 0.229], ["H", "2i", 0.4055, 0.2835, 0.1063], ["H", "2i", 0.4709, 0.7474, 0.3367], ["N", "2i", 0.0836, 0.1879, 0.5647], ["N", "2i", 0.2599, 0.1784, 0.0398], ["N", "2i", 0.3886, 0.8296, 0.6353], ["N", "2i", 0.466, 0.2475, 0.4299], ["N", "2i", 0.4658, 0.4594, 0.2886], ["S", "2i", 0.2162, 0.7448, 0.8183], ["S", "2i", 0.2115, 0.5847, 0.5431]], "relaxed_in": "r²SCAN+rVV10", "starting_structure": "a measured one from the Crystallography Open Database"}, "values": {"filled_shells": {"C 2p": {"electrons_per_atom": 2.7, "centre_eV": -5.85, "lower_mark_eV": -9.7, "upper_mark_eV": -2.2}, "H 1s": {"electrons_per_atom": 0.6, "centre_eV": -6.15, "lower_mark_eV": -9.7, "upper_mark_eV": -3.9}, "N 2p": {"electrons_per_atom": 3.2, "centre_eV": -5.69, "lower_mark_eV": -10.0, "upper_mark_eV": -1.7}, "S 3p": {"electrons_per_atom": 4.1, "centre_eV": -3.11, "lower_mark_eV": -7.3, "upper_mark_eV": -0.8}}, "shares_within_0.3_eV_of_the_valence_band_top_percent": {"C 2p": 46, "N 2p": 38, "H 1s": 9, "S 3p": 4, "the rest": 2}, "shares_within_0.3_eV_of_the_conduction_band_bottom_percent": {"C 2p": 55, "N 2p": 18, "S 3p": 16, "H 1s": 5, "the rest": 6}, "shares_of_the_highest_filled_state_percent": {"C 2p": 45, "N 2p": 40, "H 1s": 9, "S 3p": 4, "the rest": 2}, "shares_of_the_lowest_empty_state_percent": {"C 2p": 56, "N 2p": 17, "S 3p": 16, "H 1s": 5, "the rest": 5}}, "ground_state": {"method": "r²SCAN+rVV10", "program": "our DFT code", "energy_above_hull_meV_per_atom": 202, "magnetic_order": "none"}, "notes_on_the_results": {"notes": ["What a shell has below the lowest energy that is counted, as in the 2s bands of N, O and F, is left out, so its count can be short. That limit may run through a band here, so the marks and centres of N 2p may depend on it."]}, "run_times": {"this_property": ["Our DFT code, r²SCAN+rVV10 single point with density of states (78 atoms, 48 k-points, 320-point k-mesh for the density of states): 5.4 min on 16 vCPUs (Intel Xeon)."]}}